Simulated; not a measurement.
{"formula": "Ba2IrGe", "space_group": "R3m", "property": "one free layer's structure and bands, and the energy to peel it off the crystal", "method": {"name": "r²SCAN+rVV10", "program": "dft", "known_error": "Layers with moments or a Hubbard U are all but untested against measurement, and in our tests of r²SCAN+rVV10 on others its exfoliation energies lay within the wide scatter of measurements for three crystals and 35% under the one measurement for a fourth, and of gapless layers only graphene has been compared, whose work function it put 0.3 eV too low."}, "notes": ["Energies are for each Å² that the layer has in the crystal.", "The layer's values leave out spin–orbit coupling.", "r²SCAN can give a metal moments that the real one lacks, so the layer's may be false, and so may the bands that it has with them.", "The layer was relaxed with about 14 Å of vacuum between its images, keeping its symmetry, and wasn't tested for distortions or unstable vibrations. Its cell is converged to about 0.3% by its stress, with any steps made between relaxations in fixed cells.", "The space group and the ground state are the bulk crystal's, as are the sizes of the errors in the later notes, though their warnings about the method hold for the layer too."], "caution": "Some of these results are doubtful; see the notes after them.", "values": {"exfoliation_energy_meV_per_Å2": 35.1, "exfoliation_energy_meV_per_atom": 144, "layer_band_gap_eV": 0.0, "layer_states_at_fermi_level_per_eV_per_atom": 1.1, "layer_work_function_eV": 2.72, "layer_magnetic_order": "ferromagnetic", "layer_net_moment_μB_per_formula_unit": 0.81, "layer_thickness_between_outermost_nuclei_Å": 4.11, "layer_strain_when_freed_percent": 1.6, "layer_spacing_in_the_crystal_Å": 8.91, "shortest_contact_between_layers_Å": 5.21}, "structure": {"free_layer": {"layer_group_in_its_standard_setting": "p-6m2", "cell": {"a": 4.416, "b": 4.416, "gamma": 120.0}, "columns": ["element", "x", "y", "height_Å", "moment_within_its_sphere_μB"], "atoms": [["Ba", 0.0, 0.0, -2.056, 0.04], ["Ba", 0.0, 0.0, 2.056, 0.04], ["Ir", 0.3333, 0.6667, 0.0, 0.16], ["Ge", 0.6667, 0.3333, 0.0, 0.05]], "relaxed_in": "r²SCAN+rVV10"}, "bulk_crystal": {"cell": {"a": 4.348, "c": 26.735}, "sites": [["Ba", "3a", 0, 0, 0], ["Ba", "3a", 0, 0, 0.1625], ["Ir", "3a", 0, 0, 0.4145], ["Ge", "3a", 0, 0, 0.7479]], "relaxed_in": "r²SCAN+rVV10", "starting_structure": "a calculated one from the Alexandria database"}}, "ground_state": {"method": "r²SCAN+rVV10", "program": "dft", "energy_above_hull_meV_per_atom": 76, "magnetic_order": "none"}, "notes_on_the_results": {"notes": ["Those differ slightly, which adds to the error of any difference between the runs, and can by itself fail a check.", "Unlike the crystal, the free layer has moments, from a start with parallel spins, which alone was tried.", "The shortest contact between the crystal's layers is Ba–Ba, which may be partly a chemical bond, unlike those in the van der Waals crystals of our tests."]}, "run_times": {"this_property": ["r²SCAN+rVV10 single point (4 atoms, 1,352 k-points): 49 s on 4 vCPUs (AMD EPYC).", "r²SCAN+rVV10 single point (4 atoms, 1,352 k-points): 26 s on 16 vCPUs (AMD EPYC).", "r²SCAN+rVV10 single point, 4 runs (4 atoms, 169 k-points, cell with vacuum): from 22 s to 2.1 min (spin-polarised) on 4 vCPUs (AMD EPYC), summing to 5.6 min.", "r²SCAN+rVV10 relaxation in a fixed cell, 3 runs (4 atoms, 169 k-points, spin-polarised, cell with vacuum): from 70 s (4 steps) to 71 s (3 steps) on 16 vCPUs (AMD EPYC), summing to 3.5 min.", "r²SCAN+rVV10 single point with band energies (4 atoms, 169 k-points, bands at 90 k-points, spin-polarised, cell with vacuum): 49 s on 16 vCPUs (AMD EPYC).", "Together these used 1.7 vCPU-hours."]}}